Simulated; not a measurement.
{"formula": "Li2NbF6", "space_group": "P-31m", "property": "lattice thermal conductivity", "of": {"temperature_K": 300}, "method": {"name": "harmonic phonons by finite displacements in r²SCAN", "program": "Our DFT code for the forces and phonopy 4.13 for the interpolation, with our own scripts for the force constants and sums", "known_error": "In our tests of r²SCAN, 11 of 136 crystals with a measured structure had an imaginary mode, and in 7 crystals whose lowest mode was at 20i to 73i cm⁻¹, VASP's lay within 9 cm⁻¹ of it."}, "notes": ["The modes are counted in a larger cell than the crystal's primitive one, and each wave holds several of the crystal's own. So Γ, the zone's boundary and a wave that doubles the cell are here the larger cell's, and no frequency counts as the crystal's value at one of those.", "Wavevectors q are in the reciprocal axes of the conventional cell.", "The remaining notes are on the crystal's structure and ground state.", "r²SCAN can choose the wrong magnetic order, or give one to a crystal that really has none."], "caution": "Some of these results are doubtful; see the notes after them.", "structure": {"cell": {"a": 4.914, "c": 4.628}, "sites": [["Li", "2c", "1/3", "2/3", 0], ["Nb", "1b", 0, 0, 0.5], ["F", "6k", 0.3251, 0, 0.2429]], "relaxed_in": "r²SCAN", "starting_structure": "a measured one from the Crystallography Open Database"}, "values": {"conductivity_W_per_m_K": null}, "ground_state": {"method": "r²SCAN", "program": "our DFT code", "energy_above_hull_meV_per_atom": 2, "magnetic_order": "antiferromagnetic", "kind_of_order_is_decided_in_this_method": false}, "notes_on_the_results": {"notes": ["No conductivity was calculated, since the Boltzmann equation needs every phonon to be real.", "There are imaginary modes at 1 of the 6 wavevectors that were calculated. The lowest calculated mode is 111i cm⁻¹ at q = (0, 0, 1/2). It has 74% of its kinetic energy on F and 26% on Li. Li moves furthest. So the crystal would distort at 0 K, unless zero-point motion prevents it. Heat can make such a structure stable, which harmonic phonons can't show.", "The remaining notes are on the crystal's structure and ground state.", "The magnetic order is undecided, since the lowest states are too close to rank with confidence.", "In its magnetic order, a distortion strains the crystal by up to 1.5% and shifts atoms by up to 0.02 Å, which is averaged out in the structure that is given.", "Without a U, the gap in r²SCAN of a compound with moments on an open d shell can be several times too narrow."]}, "run_times": {"this_property": ["Our DFT code, r²SCAN single point, 133 runs (spin-polarised): from 19 s (36 atoms, 144 k-points) to 3.1 min (72 atoms, 72 k-points) on 16 vCPUs, summing to 3.4 h.", "Our DFT code, PBEsol+U single point, 3 runs (36 atoms, spin-polarised): from 9 s (32 k-points) to 12 s (120 k-points) on 16 vCPUs (AMD EPYC), summing to 32 s.", "Our DFT code, PBEsol+U search for the lowest filling of the orbitals (36 atoms, 9 k-points, spin-polarised, light settings): 53 s on 4 vCPUs (AMD EPYC).", "Our DFT code, PBEsol+U relaxation (36 atoms, 32 k-points, spin-polarised, 9 steps): 24 s on 16 vCPUs (AMD EPYC).", "Our DFT code, PBEsol+U single point with band energies, 2 runs (36 atoms, 120 k-points, spin-polarised): 22 s (bands at 16 k-points) and 28 s (bands at 47 k-points) on 16 vCPUs (AMD EPYC).", "Our DFT code, PBEsol+U DFPT permittivity and Born charges with their ground state (36 atoms, 45 k-points, further k-points of its own for the field's response, spin-polarised): 92 s on 16 vCPUs (AMD EPYC).", "phonopy, phonon spectrum and thermal properties from given force constants (18 atoms): 7 s on 4 vCPUs (AMD EPYC).", "phonopy, phonon density of states from given force constants (18 atoms): 4 s on 4 vCPUs (AMD EPYC).", "Together these used 56 vCPU-hours."]}}